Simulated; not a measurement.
{"formula": "BaAl2Ge2O8", "space_group": "C2/c", "property": "point defect", "of": {"defect": "K on Ba's site"}, "method": {"name": "r²SCAN supercell at one k-point, searched from several starting structures in PBEsol, corrected for its size, and set against HSE06's band edges", "program": "VASP 6.6.1, with our DFT code for the band edges and the permittivity, and pydefect 0.10.1 for the correction", "known_error": "Twenty-four acceptors' levels were 0.26 eV from measured ones on average, and mostly too deep; formation energies were 0.5 eV off for Schottky and Frenkel pairs, nearly all in halides, and a like calculation of neutral oxygen vacancies was 0.8 eV off."}, "notes": ["Charges from +3 to −1 were calculated, in a supercell of 104 atoms whose images lie 12.1 Å apart. There, at one mean-value k-point, away from Γ, VASP relaxed 15 defect structures with PBEsol, and then, with r²SCAN, the best at each charge that the defect held. A relaxation stops, often at its first step in the second functional, once it is predicted to gain under 4 meV more in the first or 8 meV in the second, and that gain is counted. One that runs out of steps may have up to 50 meV left. The size correction (after Kumagai and Oba) uses a static permittivity of 6.1 to 9.1 by axis.", "Only the nearest neighbours are listed, so longer bonds may be left out.", "The remaining notes are on the crystal's structure and ground state.", "A real form can lie above another if it is made at high pressure or temperature. DFT can also misrank two forms, as r²SCAN puts rutile above anatase, and hcp Co above bcc.", "The gap in r²SCAN is typically 20 to 30% too narrow, by our tests."], "caution": "Some of these results are doubtful; see the notes after them.", "values": {"stable_charges": null, "transition_levels": null, "formation_energy_with_fermi_level_at_valence_band_top_eV": null, "formation_energy_with_fermi_level_in_mid_gap_eV": null}, "structure": {"cell": {"a": 13.64, "b": 13.405, "c": 8.829, "beta": 100.95}, "sites": [["Ba", "8f", 0.1843, 0.2497, 0.2112], ["Al", "8f", 0.0769, 0.1308, 0.5255], ["Al", "8f", 0.1367, 0.4305, 0.8914], ["Ge", "8f", 0.0769, 0.3677, 0.5228], ["Ge", "8f", 0.1389, 0.0693, 0.8946], ["O", "8f", 0.0518, 0.3742, 0.9916], ["O", "8f", 0.0524, 0.1238, 0.9919], ["O", "8f", 0.1053, 0.2489, 0.4606], ["O", "8f", 0.1226, 0.4408, 0.3889], ["O", "8f", 0.1267, 0.059, 0.3921], ["O", "8f", 0.142, 0.1192, 0.7142], ["O", "8f", 0.1425, 0.3809, 0.7107], ["O", "8f", 0.249, 0.3826, 0.9987]], "relaxed_in": "r²SCAN", "starting_structure": "a measured one from the Crystallography Open Database"}, "ground_state": {"method": "r²SCAN", "program": "our DFT code", "energy_above_hull_meV_per_atom": 8, "magnetic_order": "none"}, "notes_on_the_results": {"notes": ["The band edges are HSE06's, by our DFT code, 5.9 eV apart. Aligned by the mean electrostatic potential, HSE06's valence-band top lies 0.84 eV below r²SCAN's, and its conduction-band bottom 0.32 eV above r²SCAN's, whose gap is 4.77 eV with the supercell's settings. Unless it is said below, a deep level stays put while those edges move, so its depth changes by that edge's shift.", "The defect's levels aren't settled, since at a charge of +3 and 0 a run didn't finish or didn't settle.", "The study goes on without counting those runs of the defect, so none of the numbers below is settled. As the Fermi level rises through the gap, the defect's charge goes from +2 to 0, then −1. (+2/0) isn't settled: it comes out 0.45 eV above the valence-band top and 5.48 eV below the conduction-band bottom, but would move towards the trapped hole's level by as much as that one is too deep, divided by its change of charge. The crossing (+2/−1) doesn't depend on that, and lies 0.84 eV above the valence-band top. (0/−1) lies 1.63 eV above the valence-band top and 4.30 eV below the conduction-band bottom: its hole traps itself on a single O (one with 1 Al, 1 Ge and 1 K neighbours). That comes from the closed shell's own orbital, counted from the band edge, which avoids the self-interaction that spreads such a carrier. This level moves with that edge, so HSE06's shift is no part of its depth. A missing state could only deepen the acceptor level.", "At a charge of −1, it has 9 O at 2.63 to 3.28 Å, where Ba had 9 O at 2.63 to 3.20 Å. At a charge of +2, with one unpaired electron and 71% of the atoms' spin on two O, it has 9 O at 2.73 to 3.07 Å, where Ba had 9 O at 2.63 to 3.20 Å, and lies 0.3 Å off the site, and one O atom has moved 1.7 Å off its site. At a charge of 0 the defect has the trapped hole. 69% of its orbital is on one O, with 22% on another O nearby. The first O's bond to Al, of 1.72 Å, lengthens by 0.06 Å, its bond to Ge, of 1.74 Å, lengthens by 0.08 Å, and its bond to K, of 3.28 Å, lengthens by 0.38 Å. The O moves 0.30 Å relative to those neighbours.", "Formation energy, not settled: 0.72 eV with the Fermi level in mid-gap (1.16 eV at the valence-band top and −2.24 eV at the conduction-band bottom), under the conditions of growth that favour the defect most, with chemical potentials, counted from the elements at 0 K, of −2.96 eV for K and −6.12 eV for Ba, in equilibrium with O₂ gas at 1000 K and 1 bar, solid BaGe₄O₉ from the Materials Project, solid KAl₃Ge₂O₉ (structure by analogy) and solid KAlGeO₄ from the Materials Project. Where the energy is below zero, the defect would form until it had moved the Fermi level.", "At a charge of 0 the defect can capture an electron from the conduction-band bottom, which frees 4.30 eV. Its luminescence isn't settled, since its levels aren't, so these numbers are only for information. The atoms then move, by 4.3 amu^½ Å in mass-weighted distance, and give 1.54 eV to phonons, so the emission peaks at 2.75 eV. Of that relaxation, 0.36 eV is the correction for the cell's size, mostly for the ions' polarisation beyond it. The motion and its forces are only those within the cell. By the forces that set off that motion, the phonons' mean energy is 63 meV, and so the Huang–Rhys factor is 24. That makes the band 0.74 eV wide at half its height in the cold, and 0.80 eV at 300 K. The two states' parabolas cross 1.2 eV up, which is the classical barrier to capture without light. Any error in HSE06's gap passes into these energies.", "At a charge of +3 and 0 at least one starting structure didn't settle, or rearranged the whole cell, and is left out.", "The remaining notes are on the crystal's structure and ground state.", "The crystal lies 8 meV per atom above another structure of this formula, one built by analogy with a form of BaAl₂Si₂O₈, in space group P2_1/c."]}, "run_times": {"this_property": ["Our DFT code, r²SCAN single point (52 atoms, 12 k-points): 11 s on 16 vCPUs (AMD EPYC).", "Our DFT code, HSE06 single point (52 atoms, 8 k-points): 2.9 min on 32 vCPUs (AMD EPYC).", "Our DFT code, r²SCAN single point with band energies (52 atoms, 30 k-points, bands at 4 k-points): 19 s on 16 vCPUs (AMD EPYC).", "Our DFT code, r²SCAN DFPT Γ-point phonons, permittivity and Born charges with their ground state (52 atoms, 12 k-points, further k-points of its own for the field's response): 3.9 min on 16 vCPUs (AMD EPYC).", "pydefect, finite-size charge corrections, 24 runs: 2 to 3 s each on 4 vCPUs, summing to 52 s.", "Its runs, timed or not, include those on the perfect crystal, and any on an element, but not those behind its hull of competing phases."]}}